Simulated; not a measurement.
{"formula": "Ba4In2O7", "space_group": "Cmcm", "property": "electronic permittivity and Born charges", "method": {"name": "HSE06 perturbation theory, with the ions held, on the structure from r²SCAN+rVV10", "program": "dft", "known_error": "In our tests of HSE06 on 19 crystals without moments, the electronic permittivity was typically 2% from the measured one, and at worst 35% too low."}, "notes": ["Those differ slightly, which adds to the error of any difference between the runs, and can by itself fail a check.", "The indices and the reflectance, at normal incidence, hold well below the gap and above the vibrations, and the polarisability is by Clausius and Mossotti's relation. A single permittivity is a mean over directions, and the single index and the reflectance follow from the mean electronic permittivity. The principal indices are listed lowest first, and the birefringence is their spread.", "Tensors have x along a and y in the plane of a and b, and a Born tensor is that of the atom at its site's listed position, with a row for each direction of the field. An element's sites are numbered in the structure's order.", "The remaining notes are on the crystal's structure and ground state.", "The gap of an oxide of Zn, Cd, In or tetravalent Sn in r²SCAN+rVV10 is often half the real one."], "caution": "Some of these results are doubtful; see the notes after them.", "values": {"electronic_permittivity": 3.83, "refractive_index": 1.96, "principal_refractive_indices": [1.954, 1.954, 1.959], "birefringence": 0.005, "reflectance_below_the_gap": 0.105, "electronic_polarisability_Å3_per_formula_unit": 28.1, "electronic_permittivity_tensor": [[3.82, 0, 0], [0, 3.84, 0], [0, 0, 3.82]], "born_charges_e": [{"site": "Ba1", "mean": 2.63, "tensor": [[2.49, 0, 0], [0, 2.84, 0], [0, 0, 2.57]]}, {"site": "Ba2", "mean": 2.61, "tensor": [[2.28, 0, 0], [0, 2.38, 0], [0, 0, 3.18]]}, {"site": "Ba3", "mean": 2.61, "tensor": [[3.17, 0, 0], [0, 2.41, 0], [0, 0, 2.26]]}, {"site": "Ba4", "mean": 2.63, "tensor": [[2.52, 0, 0], [0, 2.94, 0], [0, 0, 2.42]]}, {"site": "In1", "mean": 2.97, "tensor": [[3.35, 0, 0], [0, 2.17, 0], [0, 0, 3.4]]}, {"site": "In2", "mean": 3.35, "tensor": [[3.4, 0, 0], [0, 3.27, 0], [0, 0, 3.37]]}, {"site": "O1", "mean": -2.37, "tensor": [[-2.1, 0, 0], [0, -2.96, 0], [0, 0, -2.04]]}, {"site": "O2", "mean": -2.42, "tensor": [[-2.34, 0, 0], [0, -2.6, 0], [0, 0, -2.32]]}, {"site": "O3", "mean": -2.4, "tensor": [[-2.18, 0, 0], [0, -2.81, 0], [0, 0, -2.21]]}, {"site": "O4", "mean": -2.4, "tensor": [[-2.65, 0.14, 0.2], [0.21, -1.91, -0.18], [0.2, -0.1, -2.66]]}]}, "structure": {"cell": {"a": 5.9, "b": 27.827, "c": 5.913}, "sites": [["Ba", "4c", 0, 0.0483, 0.25], ["Ba", "4c", 0, 0.1857, 0.25], ["Ba", "4c", 0, 0.3135, 0.25], ["Ba", "4c", 0, 0.4473, 0.25], ["In", "4c", 0, 0.611, 0.25], ["In", "4c", 0, 0.8754, 0.25], ["O", "4c", 0, 0.5369, 0.25], ["O", "4c", 0, 0.7941, 0.25], ["O", "4c", 0, 0.9545, 0.25], ["O", "16h", 0.2429, 0.3714, 0.5068]], "relaxed_in": "r²SCAN+rVV10", "starting_structure": "a calculated one from the Alexandria database"}, "ground_state": {"method": "r²SCAN+rVV10", "program": "dft", "energy_above_hull_meV_per_atom": 89, "magnetic_order": "none"}, "notes_on_the_results": {"notes": ["The field's k-mesh was a little too coarse. So HSE06's response is corrected by two thirds of the change that r²SCAN shows from that mesh to a converged one, since HSE06's electronic permittivity changed by about that share in our tests. Uncorrected, the mean electronic permittivity is 3.81.", "Light that passes straight through the layers has indices of 1.954 and 1.954, which differ by 0.000.", "The structure's stability wasn't tested in HSE06. In r²SCAN+rVV10 a vibration at Γ is imaginary, at 51i cm⁻¹.", "The remaining notes are on the crystal's structure and ground state.", "Learned potentials relaxed some other structures of this formula and put them higher, and DFT didn't calculate them, so one may still be lower."]}, "run_times": {"this_property": ["HSE06 single point (26 atoms, 15 k-points): 25 s on 16 vCPUs (AMD EPYC).", "HSE06 DFPT permittivity and Born charges with their ground state (26 atoms, 15 k-points): 21 min on 32 vCPUs (AMD EPYC).", "r²SCAN DFPT permittivity and Born charges with their ground state (26 atoms, 15 k-points): 2.4 min on 16 vCPUs (AMD EPYC).", "r²SCAN DFPT permittivity and Born charges with their ground state (26 atoms, 30 k-points, further k-points of its own for the field's response): 4 s on one H100 GPU.", "Together these used 12 vCPU-hours and 4 s of an H100."]}}